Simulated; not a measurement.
{"formula": "La2Cu4GaSi3", "space_group": "P-4m2", "property": "plasma frequency and Fermi velocity", "method": {"name": "r²SCAN", "program": "The DFT code and BoltzTraP2 26.3.1", "known_error": "In our tests on 28 metals, its plasma frequencies missed the measured ones by 13% in the median and were mostly too high, most of all in the magnets Fe and FeSn, at 1.7 and 2.6 times the measured."}, "notes": ["BoltzTraP2 interpolated the bands from 300 irreducible k-points. The sums over the Fermi surface are at 300 K, without spin–orbit coupling. The plasma frequency is Drude's, unscreened. All electrons are taken to have one mean free path λ, which isn't calculated. Correlations that make electrons heavier are left out."], "values": {"plasma_frequency_eV": 4.78, "rms_fermi_velocity_1e5_m_per_s": 6.68, "resistivity_times_mean_free_path_1e-16_ohm_m2": 14.8, "lowest_plasma_frequency_eV": 3.68, "highest_plasma_frequency_eV": 5.24, "resistivity_times_mean_free_path_along_best_axis_1e-16_ohm_m2": 12.4, "resistivity_times_mean_free_path_along_worst_axis_1e-16_ohm_m2": 24.1}, "structure": {"cell": {"a": 4.159, "c": 9.995}, "sites": [["La", "2g", 0, 0.5, 0.2447], ["Cu", "1a", 0, 0, 0], ["Cu", "1b", 0.5, 0.5, 0], ["Cu", "2g", 0, 0.5, 0.6316], ["Ga", "1c", 0.5, 0.5, 0.5], ["Si", "1d", 0, 0, 0.5], ["Si", "2g", 0, 0.5, 0.8738]], "relaxed_in": "r²SCAN", "starting_structure": "a calculated one from the Alexandria database"}, "ground_state": {"method": "r²SCAN", "program": "dft", "energy_above_hull_meV_per_atom": 26, "magnetic_order": "none"}, "notes_on_the_results": {"notes": ["The plasma frequency is 5.24 eV in the ab plane and 3.68 along c, with a root mean square of 4.78. On their own k-mesh, these sums have 0.34 states per eV and atom at the Fermi level.", "The resistivity times λ is 12.4 × 10⁻¹⁶ Ω m² in the ab plane and 24.1 along c, with a harmonic mean of 14.8."]}, "run_times": {"this_property": ["r²SCAN single point with band energies (10 atoms, 256 k-points, bands at 56 k-points): 28 s on 4 vCPUs (AMD EPYC).", "r²SCAN single point with band energies, 4 runs (10 atoms, 256 k-points): from 13 s (bands at 126 k-points) to 29 s (bands at 320 k-points) on 16 vCPUs (AMD EPYC), summing to 86 s.", "BoltzTraP2, band interpolation and Boltzmann transport, 3 runs (10 atoms, 5 bands): from 7 s (56 irreducible k-points) to 9 s (126 irreducible k-points) on 4 vCPUs (AMD EPYC), summing to 24 s.", "Together these used 26 vCPU-minutes."]}}